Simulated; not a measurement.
{"formula": "Ca3Ag7Zn4", "space_group": "C2/m", "property": "Bader charges", "method": {"name": "r²SCAN, with Bader's analysis of the density", "program": "our DFT code", "known_error": "In our tests on over 100 crystals, our DFT code's and VASP's mean charges of an element differed by 0.01 e in the median, and by about 0.3 e at most, in perchlorates, where our DFT code's match a calculation with all the electrons."}, "notes": ["Sites are numbered by element in the order of the structure's list, and are given only where an element's atoms differ by 0.05 e or more.", "A Bader charge is not an oxidation state: in a salt it's usually smaller, and in an alloy it also counts how the atoms share the space.", "Our own script averages the atoms' charges, and gives any maximum of the density on a bond between two like atoms of a non-metal or metalloid to those atoms.", "Electrons between the atoms, as in an electride, count as an atom's unless the density has a maximum there."], "values": {"mean_charges_e": {"Ca": 1.42, "Ag": -0.55, "Zn": -0.1}, "charges_of_unlike_sites_e": {"Ag1": -0.42, "Ag2": -0.59, "Ag3": -0.69, "Ag4": -0.44, "Zn1": -0.06, "Zn2": -0.14}, "mean_basin_volumes_Å3": {"Ca": 14.4, "Ag": 23.3, "Zn": 18.4}}, "structure": {"cell": {"a": 16.271, "b": 4.445, "c": 9.447, "beta": 124.86}, "sites": [["Ca", "2a", 0, 0, 0], ["Ca", "4i", 0.3103, 0, 0.3153], ["Ag", "2c", 0, 0, 0.5], ["Ag", "4i", 0.1368, 0, 0.4067], ["Ag", "4i", 0.3173, 0, 0.9634], ["Ag", "4i", 0.4996, 0, 0.2867], ["Zn", "4i", 0.1236, 0, 0.8409], ["Zn", "4i", 0.3292, 0, 0.6968]], "relaxed_in": "r²SCAN", "starting_structure": "a calculated one from the Alexandria database"}, "ground_state": {"method": "r²SCAN", "program": "our DFT code", "energy_above_hull_meV_per_atom": 16, "magnetic_order": "none"}, "run_times": {"this_property": ["Our DFT code, r²SCAN single point with Bader charges (14 atoms, 324 k-points): 22 s on 16 vCPUs (AMD EPYC)."]}}